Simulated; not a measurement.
{"formula": "Zr3Fe2Si4", "space_group": "C2/m", "property": "magnetic moments under pressure", "method": {"name": "r²SCAN, from cells of slightly less and more volume with the shape and atoms relaxed, at 0 K", "program": "dft", "known_error": "In our tests of r²SCAN on three strongly magnetic metals, the net moment's fall with pressure was within 12% of the measured one in two of them, but three times too small in YFe₂, and in 29 crystals whose d ln m/d ln V was 1 or more, another meta-GGA found no magnetic order in half, and typically differed by a factor of two in the rest."}, "notes": ["The remaining notes are on the crystal's structure and ground state.", "r²SCAN puts the magnetic metals Cr, Fe and Co too low in energy beside many of their compounds, so one that has been made can seem unstable, most of all where that element is among its competing phases.", "r²SCAN can give a metal moments that are too large, or that the real one lacks, and can choose the wrong order."], "caution": "The crystal's structure or ground state is in some doubt; see the notes after the results.", "values": {"log_moment_slope_with_log_volume": 2.68, "hydrostatic_bulk_modulus_GPa": 146}, "structure": {"cell": {"a": 9.853, "b": 3.949, "c": 7.617, "beta": 108.64}, "sites": [["Zr", "2a", 0, 0, 0], ["Zr", "4i", 0.3712, 0, 0.3068], ["Fe", "4i", 0.3167, 0, 0.6438], ["Si", "4i", 0.0913, 0, 0.4076], ["Si", "4i", 0.2838, 0, 0.9265]], "relaxed_in": "r²SCAN", "starting_structure": "a calculated one from the Alexandria database"}, "ground_state": {"method": "r²SCAN", "program": "dft", "energy_above_hull_meV_per_atom": 44, "magnetic_order": "antiferromagnetic"}, "notes_on_the_results": {"notes": ["With 2% less and more volume (steps of 0.02 in ln V), and the shape and atoms relaxed, in the same magnetic order, the pressure changes by +3.04 and −2.80 GPa, which is a bulk modulus of 146 GPa. Each 1% of volume changes a by 0.36%, b by 0.28% and c by 0.35%, and the angles too.", "The integral of the spin density's size, which is 0.46 μB per atom, changes by −5.53% when squeezed and by +5.18% when stretched, so d ln m/d ln V is 2.68.", "The remaining notes are on the crystal's structure and ground state.", "In its magnetic order, a distortion strains the crystal by up to 0.2% and shifts atoms by up to 0.02 Å, which is averaged out in the structure that is given."]}, "run_times": {"this_property": ["r²SCAN relaxation in a fixed cell, 9 runs (18 atoms, 384 k-points, spin-polarised): from 2.2 min (2 steps) to 4.8 min (4 steps) on 16 vCPUs, summing to 29 min."]}}